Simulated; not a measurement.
{"formula": "Rb2GdYO4", "space_group": "P-3m1", "property": "magnetic ground state among collinear orders", "method": {"name": "r²SCAN", "program": "dft", "known_error": "On compounds whose moments are Gd's in our tests, it told rightly whether a magnet has a net moment or is an antiferromagnet in 74 of 88, and gave a net moment to 14 of the 68 antiferromagnets. Its competing phases and elements may have used any of our builds. Put on one zero, their energies agreed within 0.13 meV per atom in nine of ten, but about one magnetic run in fifty ended in another state."}, "notes": ["The moments are spins alone, and a site's is that within a sphere whose radius is about 0.4 of its atom's shortest bond.", "The gap in r²SCAN is typically 20 to 30% too narrow, by our tests.", "The nearest spins form triangles, whose three spins can't all be opposed. So a non-collinear order, which this search leaves out, may be lower."], "caution": "Some of these results are doubtful; see the notes after them.", "structure": {"cell": {"a": 3.509, "c": 13.025}, "sites": [["Rb", "2d", "1/3", "2/3", 0.2513], ["Gd", "1a", 0, 0, 0], ["Y", "1b", 0, 0, 0.5], ["O", "2d", "1/3", "2/3", 0.5871], ["O", "2d", "1/3", "2/3", 0.9098]], "relaxed_in": "r²SCAN", "starting_structure": "a calculated one from the Open Quantum Materials Database"}, "values": {"magnetic_order": "antiferromagnetic", "kind_of_order_is_decided_in_this_method": true, "net_moment_μB_per_formula_unit": 0.0, "site_moments_μB": {"Gd": [6.86, -6.86]}, "list_of_orders": [{"order": "the ground state's order (spins opposed in 2/3 of the Gd–Gd pairs at 3.51 Å, 2/3 at 6.08 Å and all at 13.03 Å)", "energy_meV_per_magnetic_atom": -4.4}, {"order": "spins opposed in 2/3 of the Gd–Gd pairs at 3.51 Å, 2/3 at 6.08 Å and none at 13.03 Å", "energy_meV_per_magnetic_atom": -4.4}, {"order": "spins opposed in 2/3 of the Gd–Gd pairs at 3.51 Å, 1/3 at 6.08 Å and none at 13.03 Å", "energy_meV_per_magnetic_atom": -4.3}, {"order": "spins opposed in 1/3 of the Gd–Gd pairs at 3.51 Å, 2/3 at 6.08 Å and none at 13.03 Å", "energy_meV_per_magnetic_atom": -2.2}, {"order": "parallel spins", "energy_meV_per_magnetic_atom": 0}]}, "ground_state": {"method": "r²SCAN", "program": "dft", "energy_above_hull_meV_per_atom": 1}, "notes_on_the_results": {"notes": ["By their coarse meshes of k-points, the list's energies can be several meV off.", "Spins are opposed in 2/3 of the Gd–Gd pairs at 3.51 Å. The spins form alternating (011) layers, 3.0 Å apart.", "This is the lowest state found from six collinear starts. The list's distances and energies, per Gd, are from rougher runs with fewer k-points, on the structure relaxed from parallel spins. With the full k-points, and relaxed only where that promised a gain, this state lies 4.4 meV per Gd below parallel spins. Relaxing this order promised next to no gain, so its structure is the one to which the parallel start relaxed. The list leaves out further states, from 0.0 up."]}}